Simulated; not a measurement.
{"formula": "Cd2GeO4", "space_group": "Pnma", "property": "relaxed structure and ground state", "method": {"name": "B3LYP", "program": "dft", "in_general": "The crystal is relaxed with density functional theory in a plane-wave PAW code, using B3LYP, a hybrid functional that was fitted to molecules, with a fifth of exact exchange, with spin. DFT starts from a learned potential's guess (PET-MAD or PET-OMat) where that lies near the starting structure, and from the starting structure too where the guess goes far. A few collinear magnetic orders are tried wherever a moment survives, and the relaxation keeps the starting symmetry unless such an order lowers it. All this is at 0 K, for perfectly ordered crystals, without zero-point energy, spin–orbit coupling, a Hubbard U or long-range dispersion forces. Here r²SCAN relaxes each crystal first and searches its magnetic orders. B3LYP then relaxes it again on a coarser k-mesh, and its energy is corrected to the usual mesh by the change that r²SCAN shows between the two. In HSE06, where we tested it, that leaves an error of about 2 meV per atom in an insulator, and up to 20 in a metal. Where both functionals give a crystal no moments and a gap of over 0.15 eV, and r²SCAN shows that the coarser mesh displaces its structure, that is corrected in the same way."}, "values": {"volume_Å3_per_atom": 14.24, "density_g_per_cm3": 6.02, "formation_energy_eV_per_atom": -1.488, "band_gap_eV": 3.01, "least_direct_gap_eV": 3.01, "magnetic_order": "none"}, "structure": {"cell": {"a": 11.361, "b": 6.668, "c": 5.264}, "sites": [["Cd", "4a", 0, 0, 0], ["Cd", "4c", 0.2188, 0.25, 0.4898], ["Ge", "4c", 0.402, 0.25, 0.934], ["O", "4c", 0.0456, 0.25, 0.7104], ["O", "4c", 0.4037, 0.25, 0.2663], ["O", "8d", 0.1638, 0.54, 0.2827]], "relaxed_in": "B3LYP", "starting_structure": "a measured one from the Crystallography Open Database", "before_relaxation": {"space_group": "Pnma", "cell": {"a": 11.12, "b": 6.57, "c": 5.19}, "sites": [["Cd", "4a", 0, 0, 0], ["Cd", "4c", 0.221, 0.25, 0.478], ["Ge", "4c", 0.4, 0.25, 0.93], ["O", "4c", 0.041, 0.25, 0.706], ["O", "4c", 0.4, 0.25, 0.254], ["O", "8d", 0.164, 0.528, 0.276]]}}, "measured": ["Measured at an unlisted temperature: a = 11.120 Å, b = 6.570 Å and c = 5.190 Å (Kristallografiya 17, 217, 1972; COD 1525661). The relaxed volume is 5.2% larger. In the measured cell, the relaxed fractional coordinates put every atom within 0.09 Å of its measured place."], "notes_on_the_results": {"notes": ["Relaxed Cd₂GeO₄: space group Pnma, 28 atoms in the primitive cell, 14.24 Å³ per atom, 6.02 g/cm³", "Neighbours: Cd1 has 6 O (2 at 2.32, 2 at 2.34 and 2 at 2.40 Å) [CdO₆ octahedron, angles 72 to 108°]. Cd2 has 6 O at 2.29 to 2.47 Å [CdO₆ octahedron, angles 69 to 114°]. Ge has 4 O (1 at 1.75, 2 at 1.78 and 1 at 1.80 Å) [GeO₄ tetrahedron, angles 101 to 117°]. O1 has 1 Ge at 1.80 Å and 3 Cd (1 at 2.29 and 2 at 2.32 Å). O2 has 1 Ge at 1.75 Å and 3 Cd (2 at 2.34 and 1 at 2.41 Å). O3 has 1 Ge at 1.78 Å and 3 Cd (1 at 2.31, 1 at 2.40 and 1 at 2.47 Å). The shortest Cd–Ge distance is 3.04 Å and Cd–Cd 3.33 Å.", "Formation energy: −1.488 eV per atom, from hcp Cd (space group P6_3/mmc), Ge (space group Fd-3m) and O₂ molecules.", "Magnetism: no moments.", "r²SCAN had relaxed the crystal to 13.75 Å³ per atom.", "Band gap (B3LYP): 3.01 eV, direct, at Γ. On this structure r²SCAN's gap is 1.67 eV, and direct."]}, "run_times": {"this_calculation": ["The learned potential PET-MAD, first guess at the structure, which DFT may not use (28 atoms): 11 s on 4 vCPUs (AMD EPYC).", "r²SCAN single point, 2 runs (28 atoms): 15 s (18 k-points) and 21 s (24 k-points, spin-polarised) on 4 vCPUs.", "r²SCAN single point, 2 runs (28 atoms, 108 k-points): 9 to 15 s each on 16 vCPUs.", "r²SCAN relaxation (28 atoms, 24 k-points, 5 steps): 7 s on 16 vCPUs (AMD EPYC).", "B3LYP relaxation (28 atoms, 18 k-points, 6 steps): 71 s on 16 vCPUs (AMD EPYC).", "r²SCAN single point with band energies, 2 runs (28 atoms, 24 k-points): 11 s (bands at 20 k-points) and 17 s (bands at 52 k-points) on 16 vCPUs (Intel Xeon).", "B3LYP single point with band energies (28 atoms, 30 k-points, bands at 2 k-points): 71 s on 16 vCPUs (Intel Xeon).", "Together these used 57 vCPU-minutes."]}}